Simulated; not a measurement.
{"formula": "CuSb2Xe4F20", "space_group": "I-4", "property": "magnetic ground state among collinear orders", "method": {"name": "r²SCAN+rVV10", "program": "dft", "known_error": "On insulators without a U in our tests, it told rightly whether a magnet has a net moment or is an antiferromagnet in 124 of 135, missed measured ordered moments by 0.4 μB on average, and gave an order to 9 of 22 that really have none. Its competing phases and elements may have used one too. Put on one zero, their energies agreed within 0.13 meV per atom in nine of ten, but about one magnetic run in fifty ended in another state."}, "notes": ["The moments are spins alone, and a site's is that within a sphere whose radius is about 0.4 of its atom's shortest bond.", "A label such as F3 counts that element's sites, in the structure's order.", "The values with spin–orbit coupling rest on a further run, with no atom moved and the spins started along c. All the others leave it out.", "Without a U, the gap in r²SCAN+rVV10 of a compound with moments on an open d shell can be several times too narrow."], "caution": "Some of these results are doubtful; see the notes after them.", "structure": {"cell": {"a": 10.731, "c": 8.249}, "sites": [["Cu", "2a", 0, 0, 0], ["Sb", "2b", 0, 0, 0.5], ["Sb", "2c", 0, 0.5, 0.25], ["Xe", "8g", 0.1553, 0.2727, 0.8675], ["F", "4e", 0, 0, 0.2676], ["F", "4f", 0, 0.5, 0.0196], ["F", "8g", 0.0265, 0.1757, 0.0161], ["F", "8g", 0.0512, 0.1683, 0.503], ["F", "8g", 0.1176, 0.6312, 0.2558], ["F", "8g", 0.1361, 0.768, 0.7755]], "relaxed_in": "r²SCAN+rVV10", "starting_structure": "a measured one from the Crystallography Open Database"}, "values": {"magnetic_order": "ferromagnetic", "kind_of_order_is_decided_in_this_method": false, "net_moment_μB_per_formula_unit": 1.0, "magnetisation_T": 0.025, "site_moments_μB": {"Cu": 0.77, "F3": 0.05}, "with_spin_orbit": {"sizes_of_spin_moments_μB": {"Cu": 0.76}, "net_spin_moment_μB_per_formula_unit": 1.0}, "without_it_on_the_same_k_points": {"sizes_of_spin_moments_μB": {"Cu": 0.77}, "net_spin_moment_μB_per_formula_unit": 1.0}}, "ground_state": {"method": "r²SCAN+rVV10", "program": "dft", "energy_above_hull_meV_per_atom": 0}, "notes_on_the_results": {"notes": ["Its volume ends 7% smaller than in the measured structure from which it began. The calculation leaves out thermal and zero-point expansion.", "The magnetic order is undecided, since the lowest states are too close to rank with confidence. One of them has opposed spins and no net moment, and the values are for another. The spins lie 8.2 Å or more apart and hardly couple, so they would be paramagnetic at all but the lowest temperatures.", "This is the lowest state found from five collinear starts. With the full k-points, and relaxed only where that promised a gain, the best other state, in which the share of Cu–Cu pairs that are opposed is all at 8.25 Å and half at 8.64 Å, lies within 0.1 meV per Cu of it."]}}